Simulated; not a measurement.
{"material": "amorphous SiO₂/largely crystalline HfO₂ with an oxide layer of 50% La and 50% Pr", "family": "dipole layers between amorphous silica and largely crystalline hafnia", "design": {"dopant": "Pr", "codopant": "La", "share": 50}, "added_cations_1e14_per_cm2": {"La": 3.63, "Pr": 3.63}, "method": "Learned potentials made this structure. NEP89 quenched the two films, and PET-MAD relaxed them, and then, with every mass set to 25 u, melted the middle of the stack at 5000 K, held it at 3200 K for 4.5 ps, cooled it to 1400 K in 9 ps and then to 100 K, and relaxed it. r²SCAN in our DFT code at 500 eV (PAW, Γ point, dipole correction) then relaxed it for up to 12 steps, towards 0.12 eV/Å. Atoms tagged 0 stayed where the potentials put them, and those tagged 2 moved as one body. The undoped stacks' and crystalline oxides' values were calculated beforehand in our DFT code, with the same PAW files. A threshold shift is the vacuum step of a blank, which is the same stack with a layer of HfO₂, less this stack's. The learned potential is poor for open 4f shells, so it melted La in place of Pr, and only the DFT relaxation tells the two apart. There Pr is trivalent, with its 4f electrons held in the core, so their levels are left out of the gap.", "check_against_measurements": "This method missed its check: for six elements, differences between mean shifts were 0.32 V off, where 0.25 was allowed and predicting no change gives 0.44. That supports a large change's direction, and not its size. The other quantities are unchecked. No measured shift was compared for Pr.", "limits": "There is no silicon channel, gate metal or fixed charge, and the layer was put at the interface by hand. The potentials have no explicit long-range electrostatics. PET-MAD's energies favour large dipoles more than r²SCAN's do, so it probably exaggerates differences between layers. The slab's free faces can set its gap. The melt's height is fixed by an assumed volume for each oxide, which the added thickness mostly repeats.", "note": "This is one small glass. Its step scatters from glass to glass by 0.6 to 1.2 V, depending on the layer, so only the mean of many is a prediction. A state's shares are as our DFT code divides it among the atoms, and another division would give other shares.", "caution": "Some of these results are doubtful; see the notes after them.", "zero_of_the_shifts": "The blank only adds HfO₂ to HfO₂, which should shift nothing, yet its vacuum step lies 0.26 ± 0.05 V from that of the stack with no layer, for an unknown cause. So the zero of these shifts is unsure by about that much, and those from the blank were mostly more negative than the measured ones.", "threshold_shift_of_all_cells_V": {"mean": -0.665, "standard_error": 0.074, "cells": 126, "mean_from_the_stack_with_no_layer": -0.4}, "r2SCAN": {"vacuum_step_hafnia_less_silica_eV": -0.76, "slab_gap_eV": 4.262, "highest_filled_state_shares": {"O": 0.93, "Si": 0.01, "Hf": 0.05, "La": 0.0, "Pr": 0.0}, "lowest_empty_state_shares": {"O": 0.42, "Si": 0.06, "Hf": 0.01, "La": 0.02, "Pr": 0.49}, "threshold_shift_V": -0.657, "largest_force_left_eV_per_angstrom": 0.066, "dopants": {"La": {"effective_coordination_number": 5.51, "oxygen_bond_angstrom": 2.424, "share_of_its_oxygens_on_Si": 0.32, "share_of_its_oxygens_on_Hf": 0.77}, "Pr": {"effective_coordination_number": 5.69, "oxygen_bond_angstrom": 2.441, "share_of_its_oxygens_on_Si": 0.79, "share_of_its_oxygens_on_Hf": 0.29}}, "Si_O_Si_bridges": 40, "oxygens_on_one_Si": 16, "O_O_bonds": 0}, "structure_from_the_learned_potentials": {"cell_angstrom": [10.5, 10.5, 30.0], "elements": "O O O O O O Si O O O O O Si Si O O Si O O Si O O Si Si O O O Si O Si Si O O O O O Si O O O Si O O Si Si Si O Si Si Si Si Si O O Si Si O O O O O Si O O Si O O O O O O O Hf O Hf Hf O Hf Hf Hf O Hf O O O O O O O Hf Hf O Hf Hf O O O O Hf O O O Hf O O O O Hf O O O O O Hf O O O Hf Hf Hf O Hf O O O Hf Hf O O O O O O O O O O Hf Hf O O O Hf O O O O La O O La Pr O Pr O O La O Pr O O Pr La O", "tags": "11011101000011110100001111110101011001101010001011111001111110011000000121112121222212212121211121221121211211122111211112222122112212222121112211111111111111111111", "positions_angstrom": [[7.932, 2.206, 9.782], [1.826, 4.642, 17.395], [5.738, 10.232, 6.507], [0.691, 6.884, 12.418], [3.94, 3.133, 12.225], [3.746, 0.251, 10.979], [6.43, 6.566, 7.735], [8.891, 5.536, 12.43], [1.25, 0.537, 7.62], [0.655, 1.933, 5.499], [3.642, 8.702, 6.945], [6.142, 5.999, 9.257], [8.848, 6.448, 15.946], [4.783, 6.334, 10.152], [10.088, 1.262, 9.262], [5.225, 8.095, 14.093], [0.728, 7.141, 8.136], [2.23, 1.889, 9.667], [9.621, 7.134, 5.589], [8.644, 1.46, 8.474], [10.139, 5.967, 7.893], [3.02, 0.403, 5.827], [4.782, 3.741, 10.967], [0.067, 1.006, 13.084], [7.539, 8.656, 12.84], [6.904, 1.777, 12.289], [9.499, 8.262, 11.032], [10.202, 5.831, 13.249], [0.461, 9.756, 5.394], [4.098, 7.642, 13.027], [0.999, 1.764, 8.656], [3.914, 4.973, 10.292], [2.16, 6.698, 7.483], [0.943, 7.068, 9.723], [8.096, 10.448, 11.118], [4.944, 6.432, 7.02], [1.363, 0.512, 6.003], [4.8, 2.462, 9.918], [9.874, 9.959, 13.072], [7.773, 0.113, 8.248], [3.737, 1.282, 9.677], [8.379, 9.39, 6.077], [9.33, 5.367, 17.045], [7.14, 9.61, 7.134], [4.124, 10.233, 6.884], [3.674, 7.267, 7.656], [5.44, 0.196, 16.238], [10.28, 2.947, 6.484], [0.541, 7.78, 11.084], [8.768, 9.283, 12.033], [4.255, 3.271, 13.79], [8.158, 1.606, 11.305], [0.519, 4.634, 13.879], [0.056, 8.493, 7.54], [9.87, 8.713, 6.088], [2.482, 10.08, 11.816], [2.963, 3.538, 14.69], [1.508, 9.088, 11.049], [3.382, 9.15, 12.818], [8.812, 7.935, 16.633], [9.604, 1.879, 12.086], [9.252, 5.818, 6.537], [8.962, 2.128, 7.022], [4.945, 7.212, 11.582], [5.59, 1.714, 15.748], [9.746, 4.379, 5.893], [3.961, 7.389, 9.251], [6.796, 8.162, 7.798], [7.65, 5.815, 6.942], [4.055, 0.388, 8.378], [0.745, 3.134, 7.8], [1.595, 0.744, 12.484], [5.28, 6.583, 23.076], [6.78, 4.701, 20.256], [5.423, 5.702, 19.053], [8.601, 5.604, 19.088], [5.279, 2.699, 24.549], [6.895, 8.301, 20.464], [3.529, 3.995, 24.179], [1.687, 0.077, 18.937], [1.78, 2.7, 24.551], [7.031, 9.246, 24.177], [0.03, 0.216, 22.791], [7.029, 2.746, 22.595], [5.238, 9.443, 20.687], [5.282, 7.952, 24.547], [5.279, 10.392, 24.601], [0.314, 1.685, 18.665], [3.528, 2.745, 22.594], [1.994, 5.552, 19.164], [3.53, 9.246, 24.177], [7.087, 6.975, 18.886], [7.027, 3.996, 24.179], [0.044, 2.557, 20.45], [9.059, 0.268, 16.815], [1.753, 1.437, 20.945], [3.53, 0.218, 22.787], [8.775, 9.134, 20.157], [8.778, 6.582, 23.077], [0.033, 7.996, 22.59], [5.261, 6.865, 20.841], [9.13, 3.729, 19.549], [0.03, 9.243, 24.178], [3.461, 9.495, 18.687], [3.531, 5.468, 22.79], [0.083, 6.424, 19.099], [5.275, 2.002, 20.796], [1.779, 6.582, 23.075], [1.708, 9.288, 20.574], [4.894, 5.944, 16.937], [3.133, 1.721, 18.819], [8.78, 7.951, 24.548], [8.779, 10.392, 24.606], [7.217, 2.81, 20.458], [2.233, 8.023, 15.84], [1.872, 6.794, 20.934], [0.03, 2.743, 22.597], [8.647, 9.344, 18.048], [0.052, 8.014, 20.408], [3.324, 2.811, 20.488], [7.245, 1.839, 18.72], [5.281, 1.332, 23.076], [3.531, 7.995, 22.592], [1.779, 5.141, 24.602], [5.279, 5.142, 24.604], [6.034, 4.552, 16.138], [1.779, 1.332, 23.079], [8.781, 2.701, 24.552], [6.114, 4.468, 11.423], [4.763, 2.802, 16.664], [8.776, 5.141, 24.605], [7.028, 5.468, 22.789], [1.539, 3.977, 20.36], [7.033, 7.996, 22.591], [1.779, 7.95, 24.546], [7.032, 0.22, 22.789], [1.78, 10.391, 24.604], [3.532, 8.285, 20.443], [0.028, 3.996, 24.181], [8.812, 1.625, 21.028], [3.549, 6.935, 18.863], [8.794, 6.692, 20.924], [8.782, 1.333, 23.08], [0.027, 5.468, 22.791], [9.882, 6.757, 14.675], [7.017, 2.5, 15.692], [6.734, 9.354, 18.542], [8.832, 2.523, 17.206], [1.867, 0.213, 16.869], [0.258, 1.325, 14.638], [4.241, 8.347, 16.606], [5.851, 10.358, 12.789], [4.857, 1.745, 14.243], [6.824, 6.05, 12.911], [0.204, 9.153, 18.495], [7.006, 4.571, 17.844], [5.284, 0.568, 18.775], [7.442, 5.882, 15.315], [0.398, 9.519, 15.655], [5.393, 4.373, 14.168], [3.253, 6.401, 13.447], [1.979, 5.72, 15.218], [2.274, 2.457, 16.614], [3.913, 4.43, 19.5]]}, "structure_after_r2SCAN": {"cell_angstrom": [10.5, 10.5, 30.0], "elements": "O O O O O O Si O O O O O Si Si O O Si O O Si O O Si Si O O O Si O Si Si O O O O O Si O O O Si O O Si Si Si O Si Si Si Si Si O O Si Si O O O O O Si O O Si O O O O O O O Hf O Hf Hf O Hf Hf Hf O Hf O O O O O O O Hf Hf O Hf Hf O O O O Hf O O O Hf O O O O Hf O O O O O Hf O O O Hf Hf Hf O Hf O O O Hf Hf O O O O O O O O O O Hf Hf O O O Hf O O O O La O O La Pr O Pr O O La O Pr O O Pr La O", "tags": "11011101000011110100001111110101011001101010001011111001111110011000000121112121222212212121211121221121211211122111211112222122112212222121112211111111111111111111", "positions_angstrom": [[7.946, 2.195, 9.789], [2.014, 4.278, 17.236], [5.738, 10.232, 6.507], [0.744, 7.128, 12.362], [3.998, 3.046, 12.152], [3.795, 0.303, 11.009], [6.43, 6.566, 7.735], [8.936, 5.787, 12.225], [1.25, 0.537, 7.62], [0.655, 1.933, 5.499], [3.642, 8.702, 6.945], [6.142, 5.999, 9.257], [9.067, 6.15, 15.814], [4.78, 6.303, 10.141], [10.09, 1.249, 9.25], [5.246, 7.989, 14.028], [0.728, 7.141, 8.136], [2.231, 1.873, 9.668], [9.621, 7.134, 5.589], [8.644, 1.46, 8.474], [10.139, 5.967, 7.893], [3.02, 0.403, 5.827], [4.794, 3.734, 10.911], [0.049, 0.959, 13.143], [7.575, 8.528, 12.758], [6.841, 1.812, 12.257], [9.56, 8.434, 10.863], [10.308, 5.889, 12.988], [0.461, 9.756, 5.394], [4.092, 7.554, 12.986], [0.999, 1.764, 8.656], [3.889, 4.954, 10.256], [2.16, 6.698, 7.483], [0.976, 7.086, 9.707], [8.007, 10.442, 11.186], [4.944, 6.432, 7.02], [1.363, 0.512, 6.003], [4.816, 2.49, 9.817], [9.872, 9.898, 13.079], [7.773, 0.113, 8.248], [3.753, 1.3, 9.67], [8.379, 9.39, 6.077], [9.619, 5.02, 16.819], [7.14, 9.61, 7.134], [4.124, 10.233, 6.884], [3.674, 7.267, 7.656], [5.579, -0.062, 16.092], [10.28, 2.947, 6.484], [0.589, 7.938, 10.984], [8.778, 9.254, 11.999], [4.361, 3.094, 13.711], [8.123, 1.61, 11.331], [0.649, 4.601, 13.329], [0.056, 8.493, 7.54], [9.87, 8.713, 6.088], [2.519, 10.103, 11.81], [3.05, 3.31, 14.601], [1.576, 9.227, 10.874], [3.379, 9.076, 12.762], [9.022, 7.602, 16.554], [9.58, 1.812, 12.126], [9.252, 5.818, 6.537], [8.962, 2.128, 7.022], [4.968, 7.182, 11.557], [5.746, 1.456, 15.621], [9.746, 4.379, 5.893], [3.961, 7.389, 9.251], [6.796, 8.162, 7.798], [7.65, 5.815, 6.942], [4.055, 0.388, 8.378], [0.745, 3.134, 7.8], [1.606, 0.682, 12.586], [5.536, 6.157, 22.929], [7.028, 4.275, 20.081], [5.671, 5.315, 18.921], [8.865, 5.204, 18.929], [5.535, 2.273, 24.402], [7.111, 7.897, 20.339], [3.785, 3.569, 24.032], [1.913, -0.327, 18.792], [2.035, 2.273, 24.404], [7.286, 8.82, 24.03], [0.286, -0.21, 22.644], [7.285, 2.319, 22.448], [5.461, 9.039, 20.576], [5.538, 7.525, 24.4], [5.535, 9.965, 24.454], [0.576, 1.314, 18.491], [3.783, 2.318, 22.447], [2.244, 5.149, 19.014], [3.785, 8.819, 24.03], [7.35, 6.566, 18.782], [7.283, 3.569, 24.032], [0.294, 2.162, 20.289], [9.272, -0.125, 16.703], [1.997, 1.026, 20.788], [3.785, -0.209, 22.64], [9.004, 8.713, 20.073], [9.033, 6.155, 22.93], [0.289, 7.57, 22.443], [5.504, 6.452, 20.705], [9.386, 3.327, 19.389], [0.286, 8.817, 24.031], [3.683, 9.108, 18.568], [3.786, 5.042, 22.643], [0.342, 6.036, 18.941], [5.53, 1.598, 20.635], [2.035, 6.155, 22.928], [1.938, 8.882, 20.44], [5.181, 5.636, 16.845], [3.386, 1.325, 18.679], [9.036, 7.524, 24.401], [9.035, 9.966, 24.459], [7.48, 2.393, 20.298], [2.254, 7.591, 15.807], [2.116, 6.378, 20.795], [0.286, 2.317, 22.45], [8.86, 8.991, 17.979], [0.293, 7.596, 20.271], [3.575, 2.413, 20.344], [7.501, 1.43, 18.56], [5.536, 0.906, 22.929], [3.786, 7.568, 22.445], [2.035, 4.715, 24.455], [5.535, 4.715, 24.456], [6.29, 4.264, 16.003], [2.035, 0.905, 22.931], [9.037, 2.274, 24.404], [6.103, 4.508, 11.348], [4.976, 2.558, 16.556], [9.032, 4.715, 24.458], [7.284, 5.041, 22.642], [1.792, 3.572, 20.209], [7.289, 7.57, 22.444], [2.035, 7.524, 24.399], [7.288, -0.207, 22.642], [2.036, 9.964, 24.457], [3.757, 7.885, 20.318], [0.284, 3.569, 24.034], [9.078, 1.212, 20.877], [3.773, 6.547, 18.739], [9.08, 6.245, 20.784], [9.037, 0.906, 22.933], [0.283, 5.041, 22.644], [10.098, 6.556, 14.574], [7.198, 2.178, 15.496], [6.947, 8.928, 18.432], [9.075, 2.143, 16.983], [2.104, -0.192, 16.705], [0.214, 1.275, 14.704], [4.278, 7.985, 16.488], [5.879, 10.256, 12.683], [4.926, 1.542, 14.146], [6.846, 6.028, 12.886], [0.417, 8.783, 18.374], [7.326, 4.195, 17.661], [5.529, 0.17, 18.631], [7.659, 5.628, 15.155], [0.514, 9.177, 15.539], [5.501, 4.186, 14.089], [3.294, 6.286, 13.406], [1.937, 5.366, 15.047], [2.516, 2.093, 16.531], [4.159, 4.035, 19.362]]}, "notes_on_the_results": {"known_limit": "Where our DFT code holds a lanthanide's 4f shell in the core, it uses pslibrary's PAW files with an added f projector. That projector was set by agreement with VASP, so a repeat in VASP isn't wholly independent. "}, "run_times": ["melt and quench of 2 cells with the learned potential PET-MAD, 64 runs (164 atoms): 2,612 to 6,873 s each on 4 vCPUs (AMD EPYC, Intel Xeon).", "r²SCAN relaxation in our DFT code, 126 runs (164 atoms): 172 to 1,145 s each on 16 vCPUs (AMD EPYC, Intel Xeon).", "HSE06 single point in our DFT code, 4 runs (164 atoms): 485 to 807 s each on 16 vCPUs (AMD EPYC, Intel Xeon)."]}